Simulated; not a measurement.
{"formula": "K2PbBr4", "space_group": "Cmmm", "property": "spin–orbit splittings at the band edges", "method": {"name": "r²SCAN with spin–orbit coupling", "program": "dft", "known_error": "In our tests on 11 semiconductors with no atom heavier than tellurium, r²SCAN's split-off energies were typically 5% under the measured ones (in Carrier and Wei, arXiv:cond-mat/0403409), while its gaps are usually too narrow, and its spin splittings have had only one test against measurement (Sakano et al., arXiv:1205.3005)."}, "notes": ["The bands, and so the gap, were made self-consistent with spin–orbit coupling, with no atom moved.", "The crystal has an inversion, which with time reversal keeps every level twofold, so no band's spins are split.", "The ground state's gap with the coupling is from another run, whose band edges were sought in another way.", "Coordinates of k are in the reciprocal axes of the conventional cell.", "The remaining notes are on the crystal's structure and ground state.", "Without spin–orbit coupling, the gap in r²SCAN+rVV10 of a halide of Tl or Pb is typically about 10% too narrow.", "With spin–orbit coupling a gap in r²SCAN+rVV10 is usually too narrow, so it needn't be nearer the real one than the gap without."], "structure": {"cell": {"a": 9.329, "b": 13.027, "c": 4.489}, "sites": [["K", "4e", 0.25, 0.25, 0], ["Pb", "2c", 0.5, 0, 0.5], ["Br", "4g", 0.2775, 0, 0], ["Br", "4j", 0, 0.2677, 0.5]], "relaxed_in": "r²SCAN+rVV10", "starting_structure": "a calculated one from the Alexandria database"}, "values": {"r²SCAN_gap_without_the_coupling_eV": 3.66, "r²SCAN_gap_with_the_coupling_eV": 3.13, "valence_top_at": "zone-boundary point k = (0, 0, 0.5)", "conduction_bottom_at": "near k = (0.17, 0, 0)", "valence_spin_splitting_meV": 0, "valence_spin_splitting_coefficient_α_eV_Å": 0, "conduction_spin_splitting_meV": 0, "conduction_spin_splitting_coefficient_α_eV_Å": 0}, "ground_state": {"method": "r²SCAN+rVV10", "program": "dft", "energy_above_hull_meV_per_atom": 29, "magnetic_order": "none"}, "notes_on_the_results": {"notes": ["Without the coupling, the conduction edge at the zone-boundary point k = (0.5, 0.5, 0) has three levels within 1.43 eV. With it, the second pair of levels there lies 1.53 eV higher than the first, and the third 2.23 eV higher. The closest fit to one threefold level has a split-off energy of 1.46 eV. That doesn't count as a value, since levels so far apart may be unrelated, and fit by chance.", "Without the coupling, the valence edge isn't a threefold level that lies clear of the other bands, so it gets no split-off energy.", "The remaining notes are on the crystal's structure and ground state.", "Another structure of this formula, one built by analogy with a form of K₂PbCl₄, in space group Pbam, lies 25 meV per atom below the crystal."]}, "run_times": {"this_property": ["r²SCAN single point, 2 runs (7 atoms): 9 s (144 k-points) and 12 s (32 k-points) on 4 vCPUs (Intel Xeon).", "r²SCAN single point with band energies, 2 runs (7 atoms, 32 k-points): 10 s (bands at 80 k-points) and 24 s (bands at 50 k-points) on 4 vCPUs (Intel Xeon).", "r²SCAN+SOC single point with band energies (7 atoms, 32 k-points, with a search for the band edges over many further k-points): 8 s on 16 vCPUs (AMD EPYC).", "Together these used 5.8 vCPU-minutes."]}}